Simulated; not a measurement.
{"formula": "YFeNiGe2", "space_group": "I-4m2", "property": "orbital make-up of the electronic states", "method": {"name": "r²SCAN, with Löwdin's projections of the states", "program": "our DFT code", "known_error": "In our tests on 61 crystals, our DFT code and VASP agreed within 0.05 eV on a centre and 1 point on a share nine times in ten, but another choice of orbitals often changes a share by 10 to 60% of itself, and typically moves a centre by 0.1 eV, or by 0.3 for an early metal's d and 0.7 for a metal's p."}, "notes": ["Our DFT code projects the states on free atoms' orbitals, made orthogonal by Löwdin's method, and our own script averages over energy, so counts and shares are approximate.", "A shell's centre is the mean energy of the middle 80% of its filled states, over all its element's atoms, and its marks are the means around their 10% and 90% points. Its count includes its share of the bonds, so a formally empty shell has one too.", "Energies are from the Fermi level, and states are counted down to −12 eV, or −17 for Y 4d, Ge 4s and Ge 4p. A shell may have gaps between its marks, so its centre is a mean and needn't be a level. Weight in a distant band can pull a mark far out, and the centre too.", "Densities of states are of both spins, and are converged to about 5%, except beside narrow peaks and in dips. Those at the Fermi level are averaged over about 0.1 eV, so beside a steep edge they take in its tail.", "The rest of the states lies in shells that aren't named, such as most elements' outer s, or in no orbital, as between the atoms. Most metals' empty p shells aren't projected on, so their neighbours' counts and shares take in part of that weight.", "The d shell of Y is wide enough to take in part of the neighbours' states, so its weight in the filled states and at the Fermi level can be too high.", "The remaining notes are on the crystal's structure and ground state.", "r²SCAN puts the magnetic metals Cr, Fe and Co too low in energy beside many of their compounds, so one that has been made can seem unstable, most of all where that element is among its competing phases.", "r²SCAN can give a metal moments that are too large, or that the real one lacks, and can choose the wrong order."], "structure": {"cell": {"a": 4.052, "c": 9.943}, "sites": [["Y", "2a", 0, 0, 0], ["Fe", "2c", 0, 0.5, 0.25], ["Ni", "2d", 0, 0.5, 0.75], ["Ge", "4e", 0, 0, 0.3719]], "relaxed_in": "r²SCAN", "starting_structure": "a calculated one from the Open Quantum Materials Database"}, "values": {"filled_shells": {"Y 4d": {"electrons_per_atom": 2.1, "centre_eV": -2.71, "lower_mark_eV": -8.3, "upper_mark_eV": -0.4}, "Fe 3d": {"electrons_per_atom": 6.8, "centre_eV": -2.35, "lower_mark_eV": -4.1, "upper_mark_eV": -0.4}, "Ni 3d": {"electrons_per_atom": 8.9, "centre_eV": -2.0, "lower_mark_eV": -3.4, "upper_mark_eV": -0.8}, "Ge 4s": {"electrons_per_atom": 1.4, "centre_eV": -9.36, "lower_mark_eV": -11.0, "upper_mark_eV": -5.2}, "Ge 4p": {"electrons_per_atom": 3.2, "centre_eV": -3.48, "lower_mark_eV": -6.2, "upper_mark_eV": -1.1}}, "states_at_the_fermi_level_per_eV_per_atom": 0.61, "mean_states_per_eV_per_atom_in_ranges_from_the_fermi_level": {"−1.5 to 0 eV": 0.9, "−0.3 to 0 eV": 0.73, "0 to 0.3 eV": 0.53, "0 to 1.5 eV": 0.45}, "shares_at_the_fermi_level_percent": {"Fe 3d": 42, "Y 4d": 20, "Ni 3d": 17, "Ge 4p": 13, "Ge 4s": 1, "the rest": 6}, "states_at_the_fermi_level_per_eV_per_atom_of_its_element": {"Y 4d": 0.61, "Fe 3d": 1.28, "Ni 3d": 0.53, "Ge 4s": 0.022, "Ge 4p": 0.2}}, "ground_state": {"method": "r²SCAN", "program": "our DFT code", "energy_above_hull_meV_per_atom": 29, "magnetic_order": "antiferromagnetic"}, "notes_on_the_results": {"notes": ["Within 1.5 eV of the Fermi level the density of states, per eV and atom and averaged over about 0.1 eV, is highest (1.71) at the lower end of that range. Within 1.5 eV of the Fermi level it is lowest (0.35) at +0.70 eV."]}, "run_times": {"this_property": ["Our DFT code, r²SCAN single point with density of states (10 atoms, 294 k-points, 2,028-point k-mesh for the density of states, spin-polarised): 1.9 min on 16 vCPUs (AMD EPYC)."]}}